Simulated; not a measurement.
{"formula": "Mg2Cu", "space_group": "I4/mcm", "property": "orbital make-up of the electronic states", "method": {"name": "r²SCAN, with Löwdin's projections of the states", "program": "our DFT code", "known_error": "In our tests on 61 crystals, our DFT code and VASP agreed within 0.05 eV on a centre and 1 point on a share nine times in ten, but another choice of orbitals often changes a share by 10 to 60% of itself, and typically moves a centre by 0.1 eV, or by 0.3 for an early metal's d and 0.7 for a metal's p."}, "notes": ["Our DFT code projects the states on free atoms' orbitals, made orthogonal by Löwdin's method, and our own script averages over energy, so counts and shares are approximate.", "A shell's centre is the mean energy of the middle 80% of its filled states, over all its element's atoms, and its marks are the means around their 10% and 90% points. Its count includes its share of the bonds, so a formally empty shell has one too.", "Energies are from the Fermi level, and states are counted down to −12 eV. A shell may have gaps between its marks, so its centre is a mean and needn't be a level. Weight in a distant band can pull a mark far out, and the centre too.", "Densities of states are of both spins, and are converged to about 5%, except beside narrow peaks and in dips. Those at the Fermi level are averaged over about 0.1 eV, so beside a steep edge they take in its tail."], "caution": "Some of these results are doubtful; see the notes after them.", "values": {"filled_shells": {"Cu 3d": {"electrons_per_atom": 9.8, "centre_eV": -3.33, "lower_mark_eV": -3.9, "upper_mark_eV": -2.6}}, "states_at_the_fermi_level_per_eV_per_atom": 0.33, "mean_states_per_eV_per_atom_in_ranges_from_the_fermi_level": {"−1.5 to 0 eV": 0.35, "−0.3 to 0 eV": 0.35, "0 to 0.3 eV": 0.31, "0 to 1.5 eV": 0.32}, "shares_at_the_fermi_level_percent": {"Cu 3d": 5, "the rest": 95}, "states_at_the_fermi_level_per_eV_per_atom_of_its_element": {"Cu 3d": 0.052}}, "structure": {"cell": {"a": 6.409, "c": 5.195}, "sites": [["Mg", "8h", 0.1685, 0.6685, 0], ["Cu", "4a", 0, 0, 0.25]], "relaxed_in": "r²SCAN", "starting_structure": "a calculated one from the Materials Project"}, "ground_state": {"method": "r²SCAN", "program": "our DFT code", "energy_above_hull_meV_per_atom": 8, "magnetic_order": "none"}, "notes_on_the_results": {"notes": ["Within 1.5 eV of the Fermi level the density of states, per eV and atom and averaged over about 0.1 eV, is highest (0.40) at −0.65 eV. Within 1.5 eV of the Fermi level it is lowest (0.27) at −1.10 eV.", "The rest of the states lies in shells that aren't named, such as most elements' outer s, or in no orbital, as between the atoms. At the Fermi level it is so large that the named shells are a poor description. Most metals' empty p shells aren't projected on, so their neighbours' counts and shares take in part of that weight.", "The remaining notes are on the crystal's structure and ground state.", "The crystal lies 8 meV per atom above another structure of this formula, a measured one (COD 1525235) in space group Fddd."]}, "run_times": {"this_property": ["Our DFT code, r²SCAN single point with density of states (6 atoms, 9×9×9 k-mesh, 16×16×16 k-mesh for the density of states): 13 s on 16 vCPUs (AMD EPYC)."]}}